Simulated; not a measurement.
{"formula": "MoBe12", "space_group": "I4/mmm", "property": "surface energy and work function", "of": {"face": "(1 1 0)", "termination": "half a plane of Be, with 2 Be at 0.76 Å and 2 Be at 1.47 Å beneath it as cut"}, "method": {"name": "r²SCAN on a slab", "program": "dft", "known_error": "In our r²SCAN tests, work functions were 0.2 eV too low on average and up to 0.7 (37 faces of 16 crystals), and five elements' mean surface energies within 21% of measurement; compounds' are untested."}, "notes": ["The surface stress is rough: in our test on one face of a metal, it went from 0.8 to 1.9 N/m with the mesh and the thickness.", "The cut leaves half of one plane on each side, and a face that ends in a whole plane can have very different values.", "The cut breaks 84.2 Be–Be (2.10 to 2.59 Å) and 9.4 Mo–Be (2.76 Å) bonds per nm², for the two new faces together.", "The slab is bare and stoichiometric. A learned potential (PET-OMat) chose its cut and starting positions, from which r²SCAN relaxed it. A reconstruction may have been missed, and no other thickness was tried."], "structure": {"cell": {"a": 7.21, "c": 4.195}, "sites": [["Mo", "2a", 0, 0, 0], ["Be", "8f", 0.25, 0.25, 0.25], ["Be", "8i", 0.3505, 0, 0], ["Be", "8j", 0.2893, 0.5, 0]], "relaxed_in": "r²SCAN", "starting_structure": "a calculated one from the Materials Project", "slab": {"atoms": 52, "thickness_A": 10.2, "surface_cell": {"a": 4.2, "b": 10.2, "gamma": 90.0}}}, "values": {"surface_energy_J_per_m2": 2.5, "work_function_eV": 4.9, "tensile_surface_stress_averaged_over_directions_N_per_m": 2.3, "outer_atoms_move_out_from_slab_middle_A": {"Be": -0.08}}, "ground_state": {"method": "r²SCAN", "program": "dft", "energy_above_hull_meV_per_atom": 0, "magnetic_order": "none"}, "notes_on_the_results": {"notes": ["Another cut of this face gives 2.5 J/m², as the mean of its two sides."]}, "run_times": {"this_property": ["The learned potential PET-OMat, first guess at the structure, which DFT may not use (13 atoms): 12 s on 4 vCPUs (AMD EPYC).", "The learned potential PET-OMat, screening and relaxations of candidate slabs, 3 runs (at most 112 atoms): from 55 s (1 face) to 3.9 min (12 faces) on 16 vCPUs (Intel Xeon), summing to 5.8 min.", "r²SCAN relaxation in a fixed cell, 5 runs (cell with vacuum): from 18 s (26 atoms, 81 k-points, 5 steps) to 64 s (78 atoms, 28 k-points, 7 steps) on 16 vCPUs (AMD EPYC), summing to 2.6 min.", "r²SCAN single point, 10 runs: from 7 s (13 atoms, 13×13×13 k-mesh) to 78 s (78 atoms, 50 k-points, cell with vacuum) on 16 vCPUs, summing to 4.2 min.", "Together these used 3.4 vCPU-hours.", "These runs were for 5 cuts of its faces together."]}}